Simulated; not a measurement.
{"formula": "InAlAs2", "space_group": "I-42d", "property": "point defect", "of": {"defect": "Si on Al's site"}, "method": {"name": "HSE06 supercell at one k-point, with the atoms held where r²SCAN+rVV10 left them after a search in PBEsol, and corrected for its size", "program": "VASP 6.6.1, with our DFT code for the band gap and the permittivities, and pydefect 0.10.1 for the correction", "known_error": "Twenty donors' levels were 0.13 eV from measured ones on average, but the eight deeper than 0.1 eV were 0.3 off and the worst 1.2."}, "notes": ["Charges from +1 to −3 were calculated, in a supercell of 48 atoms whose images lie 11.0 Å apart. There, at one mean-value k-point, away from Γ, VASP relaxed 15 defect structures with PBEsol, and then, with r²SCAN+rVV10, the best at each charge that the defect held. A relaxation stops, often at its first step in the second functional, once it is predicted to gain under 4 meV more in the first or 8 meV in the second, and that gain is counted. One that runs out of steps may have up to 50 meV left. The size correction (after Kumagai and Oba) uses a static permittivity of 12.2 to 12.3 by axis.", "Only the nearest neighbours are listed, so longer bonds may be left out.", "A shallow level's depth isn't the hybrid's own, since the model takes its mass and permittivity from the study in r²SCAN.", "The remaining notes are on the crystal's structure and ground state.", "The gap in r²SCAN+rVV10 is typically 20 to 30% too narrow, by our tests."], "values": {"host_band_gap_eV": 1.64, "stable_charges": [1, 0], "transition_levels": [{"charges": "+1/0", "above_valence_band_eV": 1.64, "below_conduction_band_eV": 0.0, "kind": "shallow donor"}]}, "structure": {"cell": {"a": 5.871, "c": 11.689}, "sites": [["In", "4a", 0, 0, 0], ["Al", "4b", 0, 0, 0.5], ["As", "8d", 0.2761, 0.25, 0.125]], "relaxed_in": "r²SCAN+rVV10", "starting_structure": "a calculated one from the Alexandria database"}, "ground_state": {"method": "r²SCAN+rVV10", "program": "our DFT code", "energy_above_hull_meV_per_atom": 0, "magnetic_order": "none"}, "notes_on_the_results": {"notes": ["VASP then ran HSE06 on two of the defect's structures and on the perfect cell, with the atoms held. Those are the states that were stable in r²SCAN or might become so, and the hybrid hasn't tested any other charge. The valence-band top is the perfect cell's highest level, moved by r²SCAN's step from its k-point to the true top, and the gap of 1.6 eV is HSE06's by our DFT code.", "As the Fermi level rises through the gap, the defect's charge goes from +1 to 0. (+1/0) is shallow: no deeper state of its electron was found, and a hydrogen-like model with a calculated band mass of 0.1 free-electron masses binds it by under 0.01 eV. No negative state was found to be stable in the gap.", "Counting from the valence-band top, the study from r²SCAN+rVV10's energies, in the same gap, has (+1/0) shallow, under 0.01 eV from the conduction-band bottom by a hydrogen-like model.", "At a charge of +1, it has 4 As at 2.39 Å, where Al had 4 As at 2.45 Å.", "The remaining notes are on the crystal's structure and ground state.", "An estimate puts this formula's other structure higher. It rests on a stored DFT result in our DFT code's r²SCAN, shifted by a fit to the scale of our DFT code's r²SCAN+rVV10. Only the shift depends on a structure that a learned potential relaxed."]}, "run_times": {"this_property": ["Our DFT code, r²SCAN single point, 2 runs (8 atoms): 7 s (75 k-points) and 9 s (200 k-points) on 4 vCPUs (AMD EPYC).", "Our DFT code, r²SCAN single point with band energies, 3 runs (8 atoms): from 5 s (5×5×5 k-mesh, bands at 4 k-points) to 12 s (75 k-points, bands at 49 k-points) on 4 vCPUs (AMD EPYC), summing to 26 s.", "Our DFT code, HSE06 single point with band energies (8 atoms, 75 k-points, bands at 3 k-points): 39 s on 16 vCPUs (AMD EPYC).", "Our DFT code, r²SCAN DFPT Γ-point phonons, permittivity and Born charges with their ground state (8 atoms, 147 k-points, 8×8×8 k-mesh for the density and further k-points of its own for the field's response): 49 s on 16 vCPUs (AMD EPYC).", "pydefect, finite-size charge corrections, 19 runs: 2 to 3 s each on 4 vCPUs, summing to 42 s.", "Its runs, timed or not, include those on the perfect crystal, and the semilocal search for the defect's structures."]}}